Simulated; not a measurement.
{"series": "Wet etching of GeH₃–OH, with 3 further water molecules", "what_changes": "the etchant", "about": "These values are gathered from the members' own records, and the series may have further members that aren't given here. A pair of members is compared in the methods that have both. The methods disagree on it if two put it in opposite orders, each by more than any stated margin, and it's otherwise too close to tell if one is within that margin. Signs are counted likewise. A percentage is null where the mean size is within the margin. Agreement between methods doesn't show that they're right.", "quantities": [{"quantity": "the free-energy barrier at 25 °C, in kJ/mol, as the largest rise from the separate reactants, their complex or an intermediate", "methods_and_checks": ["Each cluster is a free molecule, whose name gives the bond that breaks after a dash, or as atoms 1 and 2 of its SMILES, and one step's rate isn't a film's etch rate. The functionals' values are def2-TZVPD single points by PySCF 2.15.1, in SMD water unless another continuum is named, on B3LYP-D4's structures, which a learned potential proposed, and with B3LYP-D4's vibrations. Any CCSD(T) is Psi4 1.11's DLPNO, with MP2's correction to the basis limit and ωB97M-V's solvation. The separate reactants are the cluster alone, and the etchant with its waters, each at 1 mol/L but for water, which is pure. Every method's barrier is along the path whose top is the lowest found by ωB97M-V, though it may start from a minimum beside that path, and every method's highest free energy is on that same path, which needn't be the lowest by the other methods. These calculations missed their check against measurements. ωB97M-V's barriers are 13 kJ/mol (17%) off on average for molecules in water, and order 49 of 53 clearly different pairs rightly, but its differences are about as far off as the measured ones are large. Against films' etch rates it's 27 kJ/mol (30%) off for Si, Ge and their compounds, and 44 (54%) too low for metals' oxides. It orders only 24 of 35 clear pairs of films rightly, and wrongly makes nitride faster than silica in dilute HF, and Ge slower than Si in H₂O₂.", {"for": ["OH⁻", "H₃O⁺ (hydrolysis)"], "about": "Water's own path also runs in such a bath, so a barrier above water's doesn't mean that this etchant slows the step."}, {"for": ["HF with H₃O⁺", "HCl"], "about": "The etchant's parts start together, and the cost of bringing them together from a dilute bath is left out."}], "members": [{"member": "water", "note": "Associative.", "ωB97M-V": 99.7, "PBE0-D3(BJ)": 91.6, "r²SCAN-D4": 83.2, "LC-ωPBE-D3(BJ)": 98.3, "CCSD(T)": 114.7, "ωB97M-V in C-PCM": 102.7}, {"member": "OH⁻", "note": "Associative.", "ωB97M-V": 39.1, "PBE0-D3(BJ)": 38.5, "r²SCAN-D4": 32.6, "LC-ωPBE-D3(BJ)": 43.4, "CCSD(T)": 47.7, "ωB97M-V in C-PCM": 32.2}, {"member": "H₃O⁺ (hydrolysis)", "note": "Associative.", "ωB97M-V": 34.2, "PBE0-D3(BJ)": 32.1, "r²SCAN-D4": 29.4, "LC-ωPBE-D3(BJ)": 36.2, "CCSD(T)": 38.8, "ωB97M-V in C-PCM": 33.4}, {"member": "HF", "note": "Associative.", "ωB97M-V": 65.9, "PBE0-D3(BJ)": 62.5, "r²SCAN-D4": 54.1, "LC-ωPBE-D3(BJ)": 65.0, "CCSD(T)": 84.2, "ωB97M-V in C-PCM": 69.7}, {"member": "F⁻", "note": "Associative. Its record lists a doubt.", "ωB97M-V": 86.2, "PBE0-D3(BJ)": 85.0, "r²SCAN-D4": 81.1, "LC-ωPBE-D3(BJ)": 91.7, "CCSD(T)": 90.2, "ωB97M-V in C-PCM": 95.1}, {"member": "HF₂⁻", "note": "Associative. Its record lists a doubt.", "ωB97M-V": 65.6, "PBE0-D3(BJ)": 63.5, "r²SCAN-D4": 62.0, "LC-ωPBE-D3(BJ)": 66.1, "CCSD(T)": 70.3, "ωB97M-V in C-PCM": 68.9}, {"member": "HF with H₃O⁺", "note": "Associative. Its zero leaves out the coming together of HF and H₃O⁺ from a dilute bath, whose free energy is +21 kJ/mol by ωB97M-V at 1 mol/L, from three waters round each.", "ωB97M-V": 11.1, "PBE0-D3(BJ)": 17.9, "r²SCAN-D4": 17.0, "LC-ωPBE-D3(BJ)": 16.8, "CCSD(T)": 15.6, "ωB97M-V in C-PCM": 10.9}, {"member": "H₃PO₄", "note": "Associative. Its record lists a doubt.", "ωB97M-V": 54.1, "PBE0-D3(BJ)": 50.2, "r²SCAN-D4": 47.8, "LC-ωPBE-D3(BJ)": 53.5, "ωB97M-V in C-PCM": 62.8}, {"member": "HCl", "note": "Associative. Its zero leaves out the coming together of Cl⁻ and H₃O⁺ from a dilute bath, whose free energy is +22 kJ/mol by ωB97M-V at 1 mol/L, from three waters round each.", "ωB97M-V": 26.4, "PBE0-D3(BJ)": 25.8, "r²SCAN-D4": 24.8, "LC-ωPBE-D3(BJ)": 26.4, "CCSD(T)": 32.1, "ωB97M-V in C-PCM": 22.7}, {"member": "H₂O₂, keeping its O–O bond", "note": "Associative.", "ωB97M-V": 91.0, "PBE0-D3(BJ)": 81.1, "r²SCAN-D4": 68.2, "LC-ωPBE-D3(BJ)": 90.0, "CCSD(T)": 110.8, "ωB97M-V in C-PCM": 94.6}], "agreement": {"margin": 4.0, "all methods": {"on_each_member's_sign": {"agree": 10, "disagree": 0}, "on_each_pair's_order": {"agree": 40, "disagree": 2, "too_close_to_tell": 3}}, "PBE0-D3(BJ) against ωB97M-V": {"on_each_member's_sign": {"agree": 10, "disagree": 0}, "on_each_pair's_order": {"agree": 43, "disagree": 0, "too_close_to_tell": 2}, "mean_difference": -2.51, "mean_absolute_difference_as_percent_of_the_mean_size": 6.8, "mean_absolute_difference_in_changes_between_members_as_percent_of_their_mean_size": 14.1}, "r²SCAN-D4 against ωB97M-V": {"on_each_member's_sign": {"agree": 10, "disagree": 0}, "on_each_pair's_order": {"agree": 41, "disagree": 1, "too_close_to_tell": 3}, "mean_difference": -7.31, "mean_absolute_difference_as_percent_of_the_mean_size": 14.8, "mean_absolute_difference_in_changes_between_members_as_percent_of_their_mean_size": 25.6}, "LC-ωPBE-D3(BJ) against ωB97M-V": {"on_each_member's_sign": {"agree": 10, "disagree": 0}, "on_each_pair's_order": {"agree": 43, "disagree": 0, "too_close_to_tell": 2}, "mean_difference": 1.41, "mean_absolute_difference_as_percent_of_the_mean_size": 3.8, "mean_absolute_difference_in_changes_between_members_as_percent_of_their_mean_size": 9.0}, "ωB97M-V in C-PCM against ωB97M-V": {"on_each_member's_sign": {"agree": 10, "disagree": 0}, "on_each_pair's_order": {"agree": 42, "disagree": 0, "too_close_to_tell": 3}, "mean_difference": 1.97, "mean_absolute_difference_as_percent_of_the_mean_size": 7.5, "mean_absolute_difference_in_changes_between_members_as_percent_of_their_mean_size": 16.5}, "CCSD(T) against ωB97M-V": {"on_each_member's_sign": {"agree": 9, "disagree": 0}, "on_each_pair's_order": {"agree": 34, "disagree": 0, "too_close_to_tell": 2}, "mean_difference": 9.47, "mean_absolute_difference_as_percent_of_the_mean_size": 16.4, "mean_absolute_difference_in_changes_between_members_as_percent_of_their_mean_size": 19.0}}}, {"quantity": "the path's highest free energy above the separate reactants at 25 °C, in kJ/mol", "methods_and_checks": ["Each cluster is a free molecule, whose name gives the bond that breaks after a dash, or as atoms 1 and 2 of its SMILES, and one step's rate isn't a film's etch rate. The functionals' values are def2-TZVPD single points by PySCF 2.15.1, in SMD water unless another continuum is named, on B3LYP-D4's structures, which a learned potential proposed, and with B3LYP-D4's vibrations. Any CCSD(T) is Psi4 1.11's DLPNO, with MP2's correction to the basis limit and ωB97M-V's solvation. The separate reactants are the cluster alone, and the etchant with its waters, each at 1 mol/L but for water, which is pure. Every method's barrier is along the path whose top is the lowest found by ωB97M-V, though it may start from a minimum beside that path, and every method's highest free energy is on that same path, which needn't be the lowest by the other methods. These calculations missed their check against measurements. ωB97M-V's barriers are 13 kJ/mol (17%) off on average for molecules in water, and order 49 of 53 clearly different pairs rightly, but its differences are about as far off as the measured ones are large. Against films' etch rates it's 27 kJ/mol (30%) off for Si, Ge and their compounds, and 44 (54%) too low for metals' oxides. It orders only 24 of 35 clear pairs of films rightly, and wrongly makes nitride faster than silica in dilute HF, and Ge slower than Si in H₂O₂.", {"for": ["OH⁻", "H₃O⁺ (hydrolysis)"], "about": "Water's own path also runs in such a bath, so a barrier above water's doesn't mean that this etchant slows the step."}, {"for": ["HF with H₃O⁺", "HCl"], "about": "The etchant's parts start together, and the cost of bringing them together from a dilute bath is left out."}], "members": [{"member": "water", "ωB97M-V": 99.7, "PBE0-D3(BJ)": 91.6, "r²SCAN-D4": 83.2, "LC-ωPBE-D3(BJ)": 98.3, "CCSD(T)": 114.7, "ωB97M-V in C-PCM": 102.7}, {"member": "OH⁻", "ωB97M-V": 39.1, "PBE0-D3(BJ)": 38.5, "r²SCAN-D4": 32.6, "LC-ωPBE-D3(BJ)": 43.4, "CCSD(T)": 47.7, "ωB97M-V in C-PCM": 32.2}, {"member": "H₃O⁺ (hydrolysis)", "ωB97M-V": 34.2, "PBE0-D3(BJ)": 32.1, "r²SCAN-D4": 29.4, "LC-ωPBE-D3(BJ)": 36.2, "CCSD(T)": 38.8, "ωB97M-V in C-PCM": 33.4}, {"member": "HF", "ωB97M-V": 65.9, "PBE0-D3(BJ)": 62.5, "r²SCAN-D4": 54.1, "LC-ωPBE-D3(BJ)": 65.0, "CCSD(T)": 84.2, "ωB97M-V in C-PCM": 69.7}, {"member": "F⁻", "ωB97M-V": 86.2, "PBE0-D3(BJ)": 85.0, "r²SCAN-D4": 81.1, "LC-ωPBE-D3(BJ)": 91.7, "CCSD(T)": 90.2, "ωB97M-V in C-PCM": 95.1}, {"member": "HF₂⁻", "ωB97M-V": 65.6, "PBE0-D3(BJ)": 63.5, "r²SCAN-D4": 62.0, "LC-ωPBE-D3(BJ)": 66.1, "CCSD(T)": 70.3, "ωB97M-V in C-PCM": 68.9}, {"member": "HF with H₃O⁺", "ωB97M-V": 11.1, "PBE0-D3(BJ)": 17.9, "r²SCAN-D4": 17.0, "LC-ωPBE-D3(BJ)": 16.8, "CCSD(T)": 15.6, "ωB97M-V in C-PCM": 10.9}, {"member": "H₃PO₄", "ωB97M-V": 54.1, "PBE0-D3(BJ)": 50.2, "r²SCAN-D4": 47.8, "LC-ωPBE-D3(BJ)": 53.5, "ωB97M-V in C-PCM": 62.8}, {"member": "HCl", "ωB97M-V": 26.4, "PBE0-D3(BJ)": 25.8, "r²SCAN-D4": 24.8, "LC-ωPBE-D3(BJ)": 26.4, "CCSD(T)": 32.1, "ωB97M-V in C-PCM": 22.7}, {"member": "H₂O₂, keeping its O–O bond", "ωB97M-V": 91.0, "PBE0-D3(BJ)": 81.1, "r²SCAN-D4": 68.2, "LC-ωPBE-D3(BJ)": 90.0, "CCSD(T)": 110.8, "ωB97M-V in C-PCM": 94.6}], "agreement": {"margin": 4.0, "all methods": {"on_each_member's_sign": {"agree": 10, "disagree": 0}, "on_each_pair's_order": {"agree": 40, "disagree": 2, "too_close_to_tell": 3}}, "PBE0-D3(BJ) against ωB97M-V": {"on_each_member's_sign": {"agree": 10, "disagree": 0}, "on_each_pair's_order": {"agree": 43, "disagree": 0, "too_close_to_tell": 2}, "mean_difference": -2.51, "mean_absolute_difference_as_percent_of_the_mean_size": 6.8, "mean_absolute_difference_in_changes_between_members_as_percent_of_their_mean_size": 14.1}, "r²SCAN-D4 against ωB97M-V": {"on_each_member's_sign": {"agree": 10, "disagree": 0}, "on_each_pair's_order": {"agree": 41, "disagree": 1, "too_close_to_tell": 3}, "mean_difference": -7.31, "mean_absolute_difference_as_percent_of_the_mean_size": 14.8, "mean_absolute_difference_in_changes_between_members_as_percent_of_their_mean_size": 25.6}, "LC-ωPBE-D3(BJ) against ωB97M-V": {"on_each_member's_sign": {"agree": 10, "disagree": 0}, "on_each_pair's_order": {"agree": 43, "disagree": 0, "too_close_to_tell": 2}, "mean_difference": 1.41, "mean_absolute_difference_as_percent_of_the_mean_size": 3.8, "mean_absolute_difference_in_changes_between_members_as_percent_of_their_mean_size": 9.0}, "ωB97M-V in C-PCM against ωB97M-V": {"on_each_member's_sign": {"agree": 10, "disagree": 0}, "on_each_pair's_order": {"agree": 42, "disagree": 0, "too_close_to_tell": 3}, "mean_difference": 1.97, "mean_absolute_difference_as_percent_of_the_mean_size": 7.5, "mean_absolute_difference_in_changes_between_members_as_percent_of_their_mean_size": 16.5}, "CCSD(T) against ωB97M-V": {"on_each_member's_sign": {"agree": 9, "disagree": 0}, "on_each_pair's_order": {"agree": 34, "disagree": 0, "too_close_to_tell": 2}, "mean_difference": 9.47, "mean_absolute_difference_as_percent_of_the_mean_size": 16.4, "mean_absolute_difference_in_changes_between_members_as_percent_of_their_mean_size": 19.0}}}, {"quantity": "the free energy of the whole reaction with the neutral reagent, between separate molecules with no explicit water at 25 °C, in kJ/mol", "methods_and_checks": ["Each cluster is a free molecule, whose name gives the bond that breaks after a dash, or as atoms 1 and 2 of its SMILES, and one step's rate isn't a film's etch rate. The functionals' values are def2-TZVPD single points by PySCF 2.15.1, in SMD water unless another continuum is named, on B3LYP-D4's structures, which a learned potential proposed, and with B3LYP-D4's vibrations. Any CCSD(T) is Psi4 1.11's DLPNO, with MP2's correction to the basis limit and ωB97M-V's solvation. The separate reactants are the cluster alone, and the etchant with its waters, each at 1 mol/L but for water, which is pure.", "Against eight measured equilibria, ωB97M-V's net reactions are 28 kJ/mol (109%) too favourable for the four in which HF replaces a borate's OH, and 6 (47%) off on average for the rest.", {"for": ["HF"], "about": "Against the NBS tables (Wagman et al., J. Phys. Chem. Ref. Data 11, Suppl. 2, 1982), ωB97M-V in SMD hydrates a lone HF 14 kJ/mol (43%) too weakly, and a water 4 kJ/mol (16%) too strongly, which by itself makes the side with HF too high."}], "members": [{"member": "HF", "ωB97M-V": -31.8, "PBE0-D3(BJ)": -29.4, "r²SCAN-D4": -32.0, "LC-ωPBE-D3(BJ)": -31.5, "CCSD(T)": -27.8, "ωB97M-V in C-PCM": -27.9}, {"member": "H₃PO₄", "ωB97M-V": -12.5, "PBE0-D3(BJ)": -11.2, "r²SCAN-D4": -8.9, "LC-ωPBE-D3(BJ)": -13.6, "CCSD(T)": -13.2, "ωB97M-V in C-PCM": -8.3}, {"member": "HCl", "ωB97M-V": -49.6, "PBE0-D3(BJ)": -53.8, "r²SCAN-D4": -48.7, "LC-ωPBE-D3(BJ)": -48.2, "CCSD(T)": -50.0, "ωB97M-V in C-PCM": -43.8}, {"member": "H₂O₂, keeping its O–O bond", "ωB97M-V": 7.0, "PBE0-D3(BJ)": 8.1, "r²SCAN-D4": 4.8, "LC-ωPBE-D3(BJ)": 9.0, "CCSD(T)": 5.1, "ωB97M-V in C-PCM": 7.1}], "agreement": {"margin": 4.0, "all methods": {"on_each_member's_sign": {"agree": 4, "disagree": 0}, "on_each_pair's_order": {"agree": 6, "disagree": 0}}, "PBE0-D3(BJ) against ωB97M-V": {"on_each_member's_sign": {"agree": 4, "disagree": 0}, "on_each_pair's_order": {"agree": 6, "disagree": 0}, "mean_difference": 0.15, "mean_absolute_difference_as_percent_of_the_mean_size": 8.9, "mean_absolute_difference_in_changes_between_members_as_percent_of_their_mean_size": 10.6}, "r²SCAN-D4 against ωB97M-V": {"on_each_member's_sign": {"agree": 4, "disagree": 0}, "on_each_pair's_order": {"agree": 6, "disagree": 0}, "mean_difference": 0.525, "mean_absolute_difference_as_percent_of_the_mean_size": 6.8, "mean_absolute_difference_in_changes_between_members_as_percent_of_their_mean_size": 9.8}, "LC-ωPBE-D3(BJ) against ωB97M-V": {"on_each_member's_sign": {"agree": 4, "disagree": 0}, "on_each_pair's_order": {"agree": 6, "disagree": 0}, "mean_difference": 0.65, "mean_absolute_difference_as_percent_of_the_mean_size": 4.8, "mean_absolute_difference_in_changes_between_members_as_percent_of_their_mean_size": 5.5}, "CCSD(T) against ωB97M-V": {"on_each_member's_sign": {"agree": 4, "disagree": 0}, "on_each_pair's_order": {"agree": 6, "disagree": 0}, "mean_difference": 0.25, "mean_absolute_difference_as_percent_of_the_mean_size": 6.9, "mean_absolute_difference_in_changes_between_members_as_percent_of_their_mean_size": 9.5}, "ωB97M-V in C-PCM against ωB97M-V": {"on_each_member's_sign": {"agree": 4, "disagree": 0}, "on_each_pair's_order": {"agree": 6, "disagree": 0}, "mean_difference": 3.5, "mean_absolute_difference_as_percent_of_the_mean_size": 13.9, "mean_absolute_difference_in_changes_between_members_as_percent_of_their_mean_size": 9.2}}}]}